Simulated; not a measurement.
{"formula": "HfO2", "space_group": "Pca2_1", "property": "point defect", "of": {"defect": "interstitial O"}, "method": {"name": "r²SCAN supercell at one k-point, searched from several starting structures in PBEsol, relaxed in VASP, given its energies by single points in our DFT code, corrected for its size, and set against HSE06's band edges, with VASP's changes of energy in a larger supercell of 192 atoms", "program": "VASP 6.6.1 for the supercells' structures, with our DFT code for their energies, our DFT code for the band edges and the permittivity, and pydefect 0.10.1 for the correction", "known_error": "This sort of defect wasn't checked systematically, but donors' levels deeper than 0.1 eV were 0.4 eV from measured ones on average, and anion vacancies' 0.6 eV; formation energies were 0.5 eV off for Schottky and Frenkel pairs, nearly all in halides, and a like calculation of neutral oxygen vacancies was 0.8 eV off; those tests had no larger supercell. All those tests but the oxygen vacancies' had VASP's energies for the supercells, and not our DFT code's. The cells weren't relaxed again in our DFT code, which would usually change the energies only slightly. A capture's relaxation and emission peak are more sensitive to that."}, "notes": ["Charges from +2 to −2 were calculated, in a supercell of 96 atoms whose images lie 10.5 Å apart. There, at one mean-value k-point, away from Γ, VASP relaxed 32 defect structures with PBEsol, and then, with r²SCAN, the best at each charge that the defect held. A relaxation stops, often at its first step in the second functional, once it is predicted to gain under 4 meV more in the first or 8 meV in the second, and that gain is counted. One that runs out of steps may have up to 50 meV left. The size correction (after Kumagai and Oba) uses a static permittivity of 19 to 24 by axis.", "The remaining notes are on the crystal's structure and ground state.", "The gap in r²SCAN is typically 20 to 30% too narrow, by our tests."], "caution": "Some of these results are doubtful; see the notes after them.", "structure": {"cell": {"a": 5.247, "b": 5.031, "c": 5.06}, "sites": [["Hf", "4a", 0.0325, 0.233, 0], ["O", "4a", 0.133, 0.43, 0.3602], ["O", "4a", 0.2321, 0.9611, 0.7499]], "relaxed_in": "r²SCAN", "starting_structure": "a calculated one from the Materials Project"}, "values": {"host_band_gap_eV": 6.08, "stable_charges": null, "transition_levels": [{"charges": "+2/+1", "above_valence_band_eV": 0.72, "below_conduction_band_eV": 5.36}, {"charges": "+1/0", "above_valence_band_eV": 0.83, "below_conduction_band_eV": 5.25}, {"charges": "0/-2", "above_valence_band_eV": 2.23, "below_conduction_band_eV": 3.85}], "formation_energy_with_fermi_level_at_valence_band_top_eV": {"+2": 1.23, "+1": 1.96, "0": 2.79, "-1": 5.36, "-2": 7.25}, "formation_energy_with_fermi_level_in_mid_gap_eV": 1.17, "growth_for_these_energies": {"favours_the_defect": "most", "chemical_potentials_from_elements_at_0_K_eV": {"O": -1.1}, "in_equilibrium_with": ["O₂ gas at 1000 K and 1 bar"]}, "opposite_growth": {"chemical_potentials_from_elements_at_0_K_eV": {"O": -5.64}, "in_equilibrium_with": ["solid Hf₆O (structure by analogy)"], "adds_to_formation_energy_eV": 4.54}, "unpaired_electrons": {"+2": 0, "+1": 1, "0": 0, "-2": 0}, "capture_of_a_carrier": {"charge_before": 0, "captures": "electron", "zero_phonon_line_eV": 3.52, "relaxation_energy_eV": null, "mean_phonon_energy_meV": null, "huang_rhys_factor": null, "classical_barrier_to_nonradiative_capture_eV": null, "emission_peak_if_radiative_eV": null, "emission_width_at_300_K_eV": null}}, "ground_state": {"method": "r²SCAN", "program": "our DFT code", "energy_above_hull_meV_per_atom": 20, "magnetic_order": "none"}, "notes_on_the_results": {"notes": ["Aligned by the mean electrostatic potential, HSE06's valence-band top lies 0.71 eV below r²SCAN's, and its conduction-band bottom 0.47 eV above r²SCAN's, whose gap is 4.90 eV with the supercell's settings. These values leave out spin–orbit coupling, which narrows the ground state's gap by 0.05 eV. Unless it is said below, a deep level stays put while those edges move, so its depth changes by that edge's shift.", "The formation energies and levels are from single points in our DFT code with r²SCAN, at the same k-point, on the structures that VASP relaxed: the perfect cell's and the defect's at charges of +2, +1, 0, −1 and −2. The elements' energies are our DFT code's too, as the chemical potentials are. The structures, the spins, the orbitals that decide which states count, the changes in the larger supercell and the relaxation that follows a capture are VASP's. So are r²SCAN's own gap and band edges above, and the energy by which the perfect crystal traps a carrier, which therefore compares only roughly with the energies here.", "With r²SCAN, VASP also relaxed the states that are stable or nearly so in a larger supercell, of 192 atoms whose images lie 14.3 Å apart, and corrected them likewise. That changed their energies by +0.07 eV at +2, −0.01 eV at +1, −0.03 eV at 0, −0.05 eV at −1 and +0.01 eV at −2. The results include those changes, while the structures, the relaxation that follows a capture and any other state's energy are the first cell's. Counting from the valence-band top, the first cell alone gave (+2/+1) at 0.80 eV; (+1/0) at 0.86 eV; (0/−2) at 2.21 eV.", "The level (0/−2) takes more than one electron at once (negative U), and there the charge −1 lies 0.33 eV higher.", "At a charge of −2, it has 3 Hf at 2.08 Å and 5 O at 2.27 to 2.50 Å, and one O atom has moved 0.9 Å away from it. At a charge of 0, it has 1 O at 1.49 Å, and one O atom has moved 0.8 Å away from it. At a charge of +1, with one unpaired electron and 59% of the atoms' spin on two O, it has 1 O at 1.39 Å, and one O atom has moved 0.8 Å away from it. At a charge of +2, it has 1 O at 1.49 Å, and one O atom has moved 1.4 Å away from it.", "From its element at 0 K, whatever else that would form, it costs 1.10 eV less.", "At a charge of 0 the defect can capture an electron from the conduction-band bottom, which frees 3.52 eV. The energy that the atoms then give to phonons is uncertain, since before they move the captured carrier may lie partly in a band, so it isn't given, and nor is what follows from it. Any error in HSE06's gap passes into these energies. This capture is at the level (0/−1), 2.56 eV above the valence-band top and 3.52 eV below the conduction-band bottom. That isn't among the levels above, since the state at a charge of −1 misses being stable by 0.33 eV where it comes nearest. In that state, with one unpaired electron and 78% of the atoms' spin on two O, it has 3 O at 2.04 to 2.40 Å and 3 Hf at 2.06 to 2.30 Å, and one O atom has moved 1.0 Å away from it. The electron is taken from its band's edge, though by this method it first traps itself in this crystal, by 0.36 eV, which would lower the zero-phonon line by as much.", "A separate search, for the crystal's doping limits, found this defect lower in the first supercell, with a formation energy at the valence-band top of 12.90 eV at a charge of −3 (for a charged state, that is VASP's energy plus the two codes' difference in this study). So which charges are stable isn't settled, nor is any level or energy that this undercuts.", "These numbers aren't settled, and are only for information. The charges that came out stable are +2, +1, 0 and −2.", "O₂ is taken as no richer than at 1000 K and 1 bar, and all else is at 0 K. With the Fermi level less than 2.46 eV below the conduction-band bottom its energy is below zero, so it would form until it had pushed the Fermi level back.", "The charge +1 is stable by only 0.06 eV, which is within this method's error, so it may not be stable at all. Each charge's spin was chosen in PBEsol, at a k-point that splits degenerate levels, so a higher one may be the true one. Only its likeliest places were calculated, so a lower one may have been missed. Only the nearest neighbours are listed, so longer bonds may be left out. HSE06 often makes so wide a gap too narrow, by a few tenths of an eV or, in the widest, by over 2 eV, so levels may lie further from one edge or both than is given, and one just inside the true gap may be missed. The edges' error also passes into the formation energies of charged states, and of those with a shallow or localised carrier.", "The remaining notes are on the crystal's structure and ground state.", "The crystal lies 20 meV per atom above another structure of this formula, a measured one (COD 1528988) in space group P2_1/c."]}, "run_times": {"this_property": ["Our DFT code, r²SCAN single point, 7 runs: from 13 s (12 atoms, 96 k-points) to 1.9 min (97 atoms, 1 k-point, spin-polarised, charged cell) on 4 vCPUs, summing to 7.9 min.", "Our DFT code, HSE06 single point with band energies (12 atoms, 36 k-points, bands at 10 k-points): 60 s on 16 vCPUs (AMD EPYC).", "Our DFT code, r²SCAN single point with band energies (12 atoms, 128 k-points, bands at 4 k-points): 17 s on 4 vCPUs (AMD EPYC).", "Our DFT code, r²SCAN DFPT Γ-point phonons, permittivity and Born charges with their ground state (12 atoms, 96 k-points, further k-points of its own for the field's response): 32 s on 16 vCPUs (AMD EPYC).", "pydefect, finite-size charge corrections, 33 runs: 2 to 3 s each on 4 vCPUs, summing to 71 s.", "Its runs, timed or not, include those on the perfect crystal, and any on an element, but not those behind its hull of competing phases."]}}